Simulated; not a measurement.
{"formula": "KLaFe(CN)6", "space_group": "P-31c", "property": "phonon spectrum", "method": {"name": "harmonic phonons by finite displacements in r²SCAN", "program": "The DFT code for the forces and phonopy 4.13 for the interpolation, with our own scripts for the force constants and sums", "known_error": "In our tests of r²SCAN on insulators without moments, the highest optical frequency at Γ, without any longitudinal shift, was typically 1.3% from the measured one (91 crystals) and the entropy at 298 K 1.2% (62), with nine in ten within about 6 and 4%, but one soft polar mode was 30% too low."}, "notes": ["The force constants are from frozen waves at 4 distinct wavevectors, on a superlattice that is at least 14 Å across.", "The LO–TO splitting is from Born charges and ε∞ found by perturbation theory with r²SCAN.", "The sums over the modes are given whether or not the crystal survives to each temperature, and leave out anharmonicity and thermal expansion.", "An instability between the calculated wavevectors could be missed, as could a weak one to a uniform strain.", "The Debye temperature is that of a Debye spectrum with the same mean frequency, and can lie far from the usual one, which rests on the sound waves.", "The dispersion's lines are in the reciprocal axes of the conventional cell, and run from Γ up to the wave that doubles the primitive cell. A point with * is interpolated, which is least sure for the lowest branches, and can make a real mode imaginary. At ζ = 0 the longitudinal modes have their shift for that direction.", "The remaining notes are on the crystal's structure and ground state.", "The gap in r²SCAN is typically 20 to 30% too narrow, by our tests."], "values": {"has_imaginary_modes": false, "highest_frequency_cm-1": 2163, "optical_frequencies_at_gamma_cm-1": [26, 56, 58, 58, 73, 73, 82, 83, 83, 111, 111, 113, 116, 116, 121, 121, 122, 134, 134, 136, 136, 136, 152, 152, 154, 157, 163, 215, 218, 218, 221, 225, 229, 229, 241, 241, 248, 248, 283, 368, 368, 370, 370, 382, 391, 469, 471, 471, 472, 472, 473, 473, 474, 474, 476, 476, 492, 507, 507, 508, 508, 519, 528, 538, 538, 546, 546, 548, 548, 630, 637, 637, 638, 638, 642, 2062, 2062, 2063, 2065, 2065, 2082, 2082, 2084, 2084, 2112, 2161, 2162], "frequencies_at_zone_boundary_cm-1": {"M": [37, 40, 44, 56, 56, 62, 62, 68, 71, 73, 75, 89, 89, 92, 97, 105, 110, 114, 128, 129, 130, 137, 138, 142, 142, 151, 154, 157, 164, 166, 197, 204, 217, 223, 229, 236, 239, 241, 248, 253, 263, 297, 369, 370, 370, 372, 384, 384, 470, 470, 470, 471, 472, 472, 472, 473, 475, 477, 478, 484, 507, 508, 508, 510, 520, 521, 535, 537, 546, 547, 549, 551, 630, 637, 638, 640, 643, 649, 2062, 2065, 2066, 2067, 2071, 2081, 2085, 2085, 2105, 2114, 2161, 2162], "A": [38, 38, 38, 38, 40, 40, 56, 56, 80, 80, 80, 80, 111, 111, 111, 111, 124, 124, 130, 130, 130, 130, 144, 144, 144, 144, 154, 154, 161, 161, 217, 217, 224, 224, 224, 224, 244, 244, 244, 244, 268, 268, 369, 369, 369, 369, 387, 387, 471, 471, 471, 471, 473, 473, 473, 473, 474, 474, 484, 484, 507, 507, 507, 507, 526, 526, 538, 538, 547, 547, 547, 547, 638, 638, 638, 638, 641, 641, 2064, 2064, 2064, 2064, 2084, 2084, 2084, 2084, 2111, 2111, 2162, 2162], "L": [42, 42, 49, 49, 55, 55, 65, 65, 77, 77, 81, 81, 91, 91, 106, 106, 111, 111, 121, 121, 136, 136, 138, 138, 149, 149, 160, 160, 161, 161, 201, 201, 221, 221, 229, 229, 237, 237, 253, 253, 283, 283, 370, 370, 371, 371, 384, 384, 470, 470, 471, 471, 472, 472, 473, 473, 475, 475, 481, 481, 508, 508, 509, 509, 520, 520, 536, 536, 548, 548, 549, 549, 634, 634, 639, 639, 646, 646, 2065, 2065, 2067, 2067, 2073, 2073, 2085, 2085, 2111, 2111, 2161, 2161]}, "dispersion_cm-1": {"(ζ, 0, 0)": {"ζ = 0": [0, 0, 0, 26, 56, 58, 58, 73, 73, 82, 83, 83, 111, 113, 116, 116, 119, 121, 122, 124, 134, 136, 136, 136, 139, 152, 155, 156, 157, 163, 215, 218, 218, 221, 225, 229, 229, 241, 248, 248, 276, 283, 368, 368, 370, 370, 382, 391, 469, 471, 472, 472, 473, 473, 474, 474, 475, 475, 476, 492, 507, 507, 508, 508, 519, 528, 538, 538, 546, 546, 548, 548, 630, 637, 637, 638, 642, 649, 2063, 2063, 2063, 2065, 2082, 2082, 2085, 2085, 2106, 2112, 2161, 2162], "ζ = 1/4*": [23, 35, 41, 47, 50, 59, 65, 66, 72, 79, 84, 86, 95, 99, 101, 113, 117, 119, 120, 122, 132, 136, 138, 140, 145, 152, 152, 157, 159, 165, 205, 211, 218, 224, 227, 229, 234, 241, 247, 256, 273, 284, 369, 370, 370, 371, 383, 388, 468, 469, 471, 471, 471, 473, 474, 475, 476, 476, 480, 487, 507, 508, 508, 509, 520, 524, 536, 538, 547, 547, 548, 549, 630, 638, 639, 639, 641, 649, 2063, 2064, 2064, 2065, 2075, 2082, 2083, 2085, 2106, 2115, 2161, 2162], "ζ = 1/2": [37, 40, 44, 56, 56, 62, 62, 68, 71, 73, 75, 89, 89, 92, 97, 105, 110, 114, 128, 129, 130, 137, 138, 142, 142, 151, 154, 157, 164, 166, 197, 204, 217, 223, 229, 236, 239, 241, 248, 253, 263, 297, 369, 370, 370, 372, 384, 384, 470, 470, 470, 471, 472, 472, 472, 473, 475, 477, 478, 484, 507, 508, 508, 510, 520, 521, 535, 537, 546, 547, 549, 551, 630, 637, 638, 640, 643, 649, 2062, 2065, 2066, 2067, 2071, 2081, 2085, 2085, 2105, 2114, 2161, 2162]}, "(ζ, ζ, 0)": {"ζ = 0": [0, 0, 0, 26, 56, 58, 58, 73, 73, 82, 83, 83, 111, 113, 116, 116, 119, 121, 122, 124, 134, 136, 136, 136, 139, 152, 155, 156, 157, 163, 215, 218, 218, 221, 225, 229, 229, 241, 248, 248, 276, 283, 368, 368, 370, 370, 382, 391, 469, 471, 472, 472, 473, 473, 474, 474, 475, 475, 476, 492, 507, 507, 508, 508, 519, 528, 538, 538, 546, 546, 548, 548, 630, 637, 637, 638, 642, 649, 2063, 2063, 2063, 2065, 2082, 2082, 2085, 2085, 2106, 2112, 2161, 2162], "ζ = 1/3*": [33, 39, 39, 41, 57, 57, 65, 65, 76, 78, 78, 91, 94, 94, 104, 104, 115, 115, 116, 123, 123, 131, 145, 147, 147, 147, 158, 158, 159, 168, 195, 206, 220, 220, 232, 232, 234, 234, 255, 255, 281, 281, 370, 370, 372, 372, 383, 384, 470, 470, 470, 471, 471, 471, 472, 472, 474, 477, 482, 482, 508, 508, 509, 509, 519, 520, 535, 537, 548, 548, 549, 549, 629, 636, 641, 641, 645, 645, 2064, 2066, 2066, 2069, 2073, 2073, 2086, 2086, 2110, 2110, 2161, 2162], "ζ = 1/2": [37, 40, 44, 56, 56, 62, 62, 68, 71, 73, 75, 89, 89, 92, 97, 105, 110, 114, 128, 129, 130, 137, 138, 142, 142, 151, 154, 157, 164, 166, 197, 204, 217, 223, 229, 236, 239, 241, 248, 253, 263, 297, 369, 370, 370, 372, 384, 384, 470, 470, 470, 471, 472, 472, 472, 473, 475, 477, 478, 484, 507, 508, 508, 510, 520, 521, 535, 537, 546, 547, 549, 551, 630, 637, 638, 640, 643, 649, 2062, 2065, 2066, 2067, 2071, 2081, 2085, 2085, 2105, 2114, 2161, 2162]}, "(0, 0, ζ)": {"ζ = 0": [0, 0, 0, 26, 56, 58, 58, 73, 73, 82, 83, 83, 111, 111, 113, 116, 116, 121, 121, 128, 134, 134, 136, 136, 152, 152, 155, 156, 157, 163, 215, 218, 218, 221, 229, 229, 241, 241, 248, 248, 252, 283, 368, 368, 370, 370, 382, 391, 471, 471, 472, 472, 473, 473, 474, 474, 474, 475, 476, 492, 507, 507, 508, 508, 521, 528, 538, 538, 546, 546, 548, 548, 637, 637, 638, 638, 640, 642, 2063, 2063, 2065, 2065, 2082, 2082, 2085, 2085, 2110, 2112, 2161, 2162], "ζ = 1/4*": [20, 20, 26, 31, 51, 51, 54, 73, 75, 75, 82, 82, 110, 110, 113, 113, 118, 125, 125, 127, 133, 133, 138, 138, 149, 149, 154, 155, 159, 163, 215, 220, 220, 220, 228, 228, 242, 242, 247, 247, 257, 278, 369, 369, 370, 370, 384, 390, 471, 471, 472, 472, 473, 473, 474, 474, 474, 475, 479, 489, 507, 507, 507, 507, 523, 528, 538, 538, 547, 547, 548, 548, 637, 637, 638, 638, 641, 642, 2063, 2063, 2064, 2064, 2083, 2083, 2084, 2084, 2110, 2112, 2161, 2162], "ζ = 1/2": [38, 38, 38, 38, 40, 40, 56, 56, 80, 80, 80, 80, 111, 111, 111, 111, 124, 124, 130, 130, 130, 130, 144, 144, 144, 144, 154, 154, 161, 161, 217, 217, 224, 224, 224, 224, 244, 244, 244, 244, 268, 268, 369, 369, 369, 369, 387, 387, 471, 471, 471, 471, 473, 473, 473, 473, 474, 474, 484, 484, 507, 507, 507, 507, 526, 526, 538, 538, 547, 547, 547, 547, 638, 638, 638, 638, 641, 641, 2064, 2064, 2064, 2064, 2084, 2084, 2084, 2084, 2111, 2111, 2162, 2162]}}, "density_of_states": {"bin_width_cm-1": 200, "percent_of_modes": [34, 19, 27, 7, 0, 0, 0, 0, 0, 0, 13]}, "mean_frequency_cm-1": 546, "mean_frequency_by_element_cm-1": {"K": 111, "La": 109, "Fe": 356, "C": 735, "N": 534}, "debye_temperature_of_the_mean_frequency_K": 1048, "widest_gap_cm-1": 1414, "branch_groups": [{"branches": 30, "range_cm-1": [0, 169], "kinetic_energy_percent": {"N": 43, "K": 20, "La": 16, "C": 14}}, {"branches": 12, "range_cm-1": [191, 297], "kinetic_energy_percent": {"N": 65, "C": 19}}, {"branches": 4, "range_cm-1": [368, 372], "kinetic_energy_percent": {"C": 68, "N": 31}}, {"branches": 2, "range_cm-1": [382, 391], "kinetic_energy_percent": {"C": 61, "N": 39}}, {"branches": 12, "range_cm-1": [468, 492], "kinetic_energy_percent": {"C": 47, "N": 46}}, {"branches": 4, "range_cm-1": [507, 510], "kinetic_energy_percent": {"C": 82, "N": 17}}, {"branches": 2, "range_cm-1": [519, 528], "kinetic_energy_percent": {"C": 78, "N": 22}}, {"branches": 2, "range_cm-1": [535, 538], "kinetic_energy_percent": {"C": 89, "N": 11}}, {"branches": 4, "range_cm-1": [546, 551], "kinetic_energy_percent": {"C": 84, "N": 16}}, {"branches": 6, "range_cm-1": [629, 649], "kinetic_energy_percent": {"C": 54, "Fe": 37}}, {"branches": 8, "range_cm-1": [2063, 2086], "kinetic_energy_percent": {"C": 56, "N": 44}}, {"branches": 2, "range_cm-1": [2105, 2115], "kinetic_energy_percent": {"C": 55, "N": 45}}, {"branches": 2, "range_cm-1": [2160, 2163], "kinetic_energy_percent": {"C": 57, "N": 43}}], "zero_point_energy_meV_per_atom": 101.6, "vibrational_free_energy_meV_per_atom": {"50 K": 101, "100 K": 98, "200 K": 87, "298 K": 68, "600 K": -23, "1000 K": -193}, "vibrational_entropy_J_per_K_mol_atoms": {"50 K": 2.8, "100 K": 7.3, "200 K": 15.2, "298 K": 21.6, "600 K": 35.1, "1000 K": 46.3}, "isochoric_heat_capacity_J_per_K_mol_atoms": {"50 K": 4.6, "100 K": 8.7, "200 K": 14.3, "298 K": 17.4, "600 K": 20.9, "1000 K": 22.8}, "isochoric_specific_heat_at_298_K_J_per_g_K": 0.668, "mean_on_site_force_constant_N_per_m": {"K": 33, "La": 164, "Fe": 615, "C": 697, "N": 601}, "rms_displacement_along_one_axis_at_298_K_Å": {"K": 0.179, "La": 0.135, "Fe": 0.114, "C": 0.136, "N": 0.174}, "rms_displacement_along_one_axis_at_0_K_Å": {"K": 0.07, "La": 0.043, "Fe": 0.044, "C": 0.066, "N": 0.08}, "rms_displacement_by_axis_at_298_K_Å": {"K": {"c": 0.223, "perpendicular to c": 0.152}, "La": {"c": 0.147, "perpendicular to c": 0.129}, "Fe": {"c": 0.104, "perpendicular to c": 0.119}, "C": {"c": 0.132, "perpendicular to c": 0.139}, "N": {"c": 0.18, "perpendicular to c": 0.171}}}, "structure": {"cell": {"a": 7.164, "c": 12.322}, "sites": [["K", "2c", "1/3", "2/3", 0.25], ["La", "2d", "2/3", "1/3", 0.25], ["Fe", "2b", 0, 0, 0], ["C", "12i", 0.0225, 0.2246, 0.5871], ["N", "12i", 0.038, 0.3666, 0.6411]], "relaxed_in": "r²SCAN", "starting_structure": "a measured one from the Crystallography Open Database"}, "ground_state": {"method": "r²SCAN", "program": "dft", "energy_above_hull_meV_per_atom": 131, "magnetic_order": "none"}, "notes_on_the_results": {"notes": ["The optical frequencies at Γ are without the shift of the longitudinal modes, which takes none above the highest.", "The zone's boundary is listed only where a wave doubles the cell. The softest mode there has 41% of its kinetic energy on La, 18% on N, 17% on K, 14% on C and 11% on Fe. K moves furthest."]}, "run_times": {"this_property": ["r²SCAN single point (30 atoms, 24 k-points): 16 s on 4 vCPUs (AMD EPYC).", "r²SCAN single point, 74 runs: from 9 s (30 atoms, 24 k-points) to 24 s (60 atoms, 12 k-points) on 16 vCPUs (AMD EPYC), summing to 22 min.", "r²SCAN DFPT permittivity and Born charges with their ground state (30 atoms, 32 k-points, further k-points of its own for the field's response): 17 s on 16 vCPUs (AMD EPYC).", "phonopy, phonon spectrum and thermal properties from given force constants (30 atoms): 7 s on 4 vCPUs (AMD EPYC).", "phonopy, phonon density of states from given force constants (30 atoms): 4 s on 4 vCPUs (AMD EPYC).", "phonopy, phonon dispersion from given force constants (30 atoms): 2 s on 4 vCPUs (AMD EPYC).", "Together these used 6.0 vCPU-hours."]}}